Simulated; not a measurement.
{"formula": "TiVW4", "space_group": "C2/m", "property": "plasma frequency and Fermi velocity", "method": {"name": "r²SCAN", "program": "The DFT code and BoltzTraP2 26.3.1", "known_error": "In our tests on 28 metals, its plasma frequencies missed the measured ones by 13% in the median and were mostly too high, most of all in the magnets Fe and FeSn, at 1.7 and 2.6 times the measured."}, "notes": ["BoltzTraP2 interpolated the bands from 1707 irreducible k-points. The sums over the Fermi surface are at 300 K, without spin–orbit coupling. The plasma frequency is Drude's, unscreened. All electrons are taken to have one mean free path λ, which isn't calculated. Correlations that make electrons heavier are left out.", "These are the figures of the magnetic order that is given, and can change much with that order."], "caution": "The crystal's structure or ground state is in some doubt; see the notes after the results.", "values": {"plasma_frequency_eV": 5.36, "rms_fermi_velocity_1e5_m_per_s": 4.51, "resistivity_times_mean_free_path_1e-16_ohm_m2": 8.8, "lowest_plasma_frequency_eV": 5.1, "highest_plasma_frequency_eV": 5.7, "resistivity_times_mean_free_path_along_best_axis_1e-16_ohm_m2": 8.18, "resistivity_times_mean_free_path_along_worst_axis_1e-16_ohm_m2": 9.49, "spin_polarisation_of_current_percent": 12}, "structure": {"cell": {"a": 9.427, "b": 4.419, "c": 5.466, "beta": 125.42}, "sites": [["Ti", "2a", 0, 0, 0], ["V", "2c", 0, 0, 0.5], ["W", "4i", 0.3294, 0, 0.6589], ["W", "4i", 0.3369, 0, 0.1661]], "relaxed_in": "r²SCAN", "starting_structure": "a calculated one from the Alexandria database"}, "ground_state": {"method": "r²SCAN", "program": "dft", "energy_above_hull_meV_per_atom": 13, "magnetic_order": "ferromagnetic", "kind_of_order_is_decided_in_this_method": false}, "notes_on_the_results": {"notes": ["The plasma frequency is 5.70 eV at 2° from c, 5.25 at 2° from the normal to the bc plane and 5.10 along b, with a root mean square of 5.36.", "The resistivity times λ is 8.18 × 10⁻¹⁶ Ω m² along c, 8.83 normal to the bc plane and 9.49 along b, with a harmonic mean of 8.80.", "The mean plasma frequency is 4.00 eV for the majority spin and 3.56 eV for the minority spin, which add in squares. In these sums the two spins have 0.31 and 0.52 states per eV and atom, with root-mean-square velocities of 5.51 and 3.79 × 10⁵ m/s. With one relaxation time, the current's spin polarisation is 12%, in favour of the majority spin.", "The remaining notes are on the crystal's structure and ground state.", "The magnetic order is undecided, since the lowest states are too close to rank with confidence. DFT often gives a metal weak moments that the real one lacks, so this one's may not be real."]}, "run_times": {"this_property": ["r²SCAN single point with band energies, 6 runs (6 atoms, 1,080 k-points, spin-polarised): from 18 s (bands at 241 k-points) to 31 s (bands at 320 k-points) on 16 vCPUs (AMD EPYC), summing to 2.6 min.", "BoltzTraP2, band interpolation and Boltzmann transport, 3 runs (6 atoms): from 12 s (11 bands, 241 irreducible k-points) to 26 s (12 bands, 1,707 irreducible k-points) on 4 vCPUs (AMD EPYC), summing to 51 s.", "Together these used 44 vCPU-minutes."]}}